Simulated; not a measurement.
{"formula": "NaTlCaCl6", "space_group": "P-31c", "property": "Bader charges", "method": {"name": "r²SCAN+rVV10, with Bader's analysis of the density", "program": "our DFT code", "known_error": "In our tests on over 100 crystals, our DFT code's and VASP's mean charges of an element differed by 0.01 e in the median, and by about 0.3 e at most, in perchlorates, where our DFT code's match a calculation with all the electrons."}, "notes": ["A Bader charge is not an oxidation state: in a salt it's usually smaller, and in an alloy it also counts how the atoms share the space.", "Our own script averages the atoms' charges, and gives any maximum of the density on a bond between two like atoms of a non-metal or metalloid to those atoms.", "The values leave out spin–orbit coupling.", "The remaining notes are on the crystal's structure and ground state.", "The gap of a halide in r²SCAN+rVV10 is typically 25 to 35% too narrow, by our tests."], "structure": {"cell": {"a": 6.785, "c": 12.031}, "sites": [["Na", "2b", 0, 0, 0], ["Tl", "2c", "1/3", "2/3", 0.25], ["Ca", "2d", "2/3", "1/3", 0.25], ["Cl", "12i", 0.0138, 0.3553, 0.1265]], "relaxed_in": "r²SCAN+rVV10", "starting_structure": "a calculated one from the Alexandria database"}, "values": {"mean_charges_e": {"Na": 0.89, "Tl": 1.41, "Ca": 1.6, "Cl": -0.65}, "mean_basin_volumes_Å3": {"Na": 9.6, "Tl": 17.5, "Ca": 13.0, "Cl": 33.1}}, "ground_state": {"method": "r²SCAN+rVV10", "program": "our DFT code", "energy_above_hull_meV_per_atom": 8, "magnetic_order": "none"}, "run_times": {"this_property": ["Our DFT code, r²SCAN+rVV10 single point with Bader charges (18 atoms, 108 k-points): 11 s on 16 vCPUs (Intel Xeon)."]}}